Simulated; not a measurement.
{"conductor": "TiSi2 (C54)", "space_group": "Fddd", "boundary": "(131) twin boundary", "disorientation_deg": 67, "series": ["The resistance of grain boundaries in TiSi2 (C54): twins by 180° about the boundary's normal", "The resistance of the (131) twin boundary in C54 conductors"], "method": "Landauer transmission at zero bias between two semi-infinite perfect crystals, from plane-wave PAW DFT in our DFT code, in r²SCAN, PBEsol and LAK (the meta-GGA of Lebeda, Aschebrock and Kümmel), all on one structure. The junction's potential comes from a slab of 132 atoms, with about 15 Å or more of each crystal, k-points that span 38 Å or more, a Gaussian smearing of 0.1 eV and no search for lower electronic states. The program then solved that slab again with Fermi–Dirac occupations at 300 K, on k-points that it chose for an error of 1% in the resistance (240 inequivalent ones in r²SCAN, where the table of runs counts the first run's). Each crystal's potential comes from a bulk run of its own. The plane waves fade out smoothly around 360 eV in r²SCAN, 330 eV in PBEsol and 570 eV in LAK. The conductance per area, G, is averaged over the electrons' energies at 300 K, with the atoms at rest, and is summed over 749 inequivalent k-points in r²SCAN, which the program refined. With G₁ and G₂ the perfect crystals' ballistic conductances, the specific resistance is 1/G − (1/G₁ + 1/G₂)/2, a formula that takes the arriving electrons' directions to be randomised. 1 fΩ m² is 10⁻¹⁵ Ω m².", "structure_found_by": "The clean boundary is flat, ordered and at 0 K. 1,175 trials on interatomic potentials, ranked by the learned potential PET-MAD, proposed its forms, at the crystal's own composition. r²SCAN relaxed the best in a periodic bicrystal, whose boundaries are about 14 Å apart, and this is the lowest that ended soundly, or the simplest that ties with it. It was then set between two perfect crystals at r²SCAN's lattice, which were held at the offset of that bicrystal's grains, and r²SCAN relaxed the 21 Å between them again, in a slab with about 7 Å or more of each.", "tests": "On 15 ordered grain boundaries in 11 conductors, 25 Å of each crystal in the slab changed the resistance by at most 0.5%. Relaxing a region about 10 Å thicker around each of those boundaries changed its resistance by at most 2%. As a second code, SIESTA with TBtrans repeated 200 of our smaller ordered boundaries in PBEsol, on the same structures and by the same formula. Of those, 95 had a guest, and 183 were drawn at random. It gave no result on 2 more. Our DFT code's whole resistance differed from SIESTA's by a median 1.3%, and by at most 20%.", "lab_check": "We found no usable measurement of the resistance of a boundary or fault in such a compound. On elemental metals' clean boundaries this method missed its lab check, as in earlier studies, since real polycrystals resisted up to several times as much.", "results": {"r²SCAN": {"specific_resistance_fOhm_m2": 1.93, "conductance_per_fOhm_m2": 0.2831, "perfect_crystal's_ballistic_conductance_per_fOhm_m2": 0.624, "percent_of_channels_reflected": 54.7, "program's_estimate_of_the_k_sum's_error_in_the_conductance_percent": 0.7}, "PBEsol": {"specific_resistance_fOhm_m2": 1.91, "conductance_per_fOhm_m2": 0.2843, "perfect_crystal's_ballistic_conductance_per_fOhm_m2": 0.623, "percent_of_channels_reflected": 54.4, "program's_estimate_of_the_k_sum's_error_in_the_conductance_percent": 0.7}, "LAK": {"specific_resistance_fOhm_m2": 1.9, "conductance_per_fOhm_m2": 0.2866, "perfect_crystal's_ballistic_conductance_per_fOhm_m2": 0.629, "percent_of_channels_reflected": 54.4, "program's_estimate_of_the_k_sum's_error_in_the_conductance_percent": 0.7}}, "range_across_methods_as_percent_of_their_mean": 1.7, "resistivity_that_one_such_boundary_across_a_line_every_10_nm_would_add_uOhm_cm": {"r²SCAN": 19.3, "PBEsol": 19.1, "LAK": 19.0}, "copper_calculated_likewise": {"boundary": "Σ5 (210)[001] symmetric tilt boundary", "specific_resistance_fOhm_m2": {"r²SCAN": 0.142, "PBEsol": 0.14, "LAK": 0.146}, "this_boundary's_over_that": {"r²SCAN": 14, "PBEsol": 14, "LAK": 13}}, "the_boundary": {"about": "In r²SCAN, for the clean boundary in the periodic bicrystal. A bond joins unlike atoms within 3.47 Å. An atom is disturbed if its neighbours lie, as a root mean square, over a tenth of the shortest bond from their places in either grain.", "lattice_constants_A": [4.779, 8.228, 8.521], "energy_J_m2": 0.543, "excess_volume_A3_per_A2": -0.03, "repeat's_area_A2": 36.6, "the_boundary's_plane_is": "no mirror or glide plane", "disturbed_atoms_per_nm2": 32.8, "net_bonds_missing_per_nm2": 2.7, "shortest_distances_A": {"bicrystal": {"Si–Si": 2.42, "Si–Ti": 2.49, "Ti–Ti": 3.11}, "bulk": {"Si–Si": 2.52, "Si–Ti": 2.55, "Ti–Ti": 3.19}}}, "its_electrons": {"method": "r²SCAN", "percent_reflected_at_0.15_eV_below_the_Fermi_level_at_it_and_0.15_eV_above": [54, 55, 53], "least_and_most_Bader_charge_e": {"between_the_crystals": {"Si": [-0.84, -0.49], "Ti": [1.22, 1.25]}, "in_the_lower_crystal": {"Si": -0.62, "Ti": 1.25}}}, "structure": {"repeat_in_the_plane_A": [[4.885, 0.0, 0.0], [1.3787, 7.4844, 0.0]], "lower_crystal": {"fills_the_heights_below_A": 2.962, "vectors_A": [[-4.885, 0.0, 0.0], [-1.3787, -7.4844, 0.0], [-2.5475, -3.482, 2.2912]], "atoms_A": [["Ti", 2.489, 3.416, 12.413], ["Ti", 3.763, 4.026, 9.549], ["Si", 5.037, 3.901, 5.568], ["Si", 5.037, 5.371, 7.802], ["Si", 3.763, 2.5, 7.229], ["Si", 3.763, 5.552, 11.869]]}, "atoms_between_A": [["Si", 3.868, 4.851, 3.223], ["Ti", 5.039, 2.377, 3.249], ["Si", 2.698, 7.383, 3.282], ["Si", 1.426, 5.989, 4.944], ["Ti", 2.595, 3.508, 4.971], ["Si", 3.762, 1.033, 5.0], ["Si", 1.319, 1.368, 5.505], ["Ti", 3.866, 6.376, 5.532], ["Si", 5.039, 3.901, 5.56], ["Si", 3.762, 2.499, 7.213], ["Ti", 0.052, 0.025, 7.267], ["Si", 2.594, 5.035, 7.286], ["Si", 5.035, 5.377, 7.797], ["Ti", 1.315, 2.897, 7.83], ["Si", 2.495, 0.415, 7.854], ["Ti", 3.763, 4.025, 9.524], ["Si", 2.605, 6.506, 9.526], ["Si", 4.914, 1.54, 9.555], ["Si", 2.463, 1.896, 10.054], ["Si", 1.323, 4.414, 10.119], ["Ti", 5.042, 6.886, 10.148], ["Si", 4.94, 3.108, 11.832], ["Ti", 1.272, 0.574, 11.903], ["Si", 3.756, 5.597, 11.959], ["Si", 3.725, 1.048, 12.182], ["Si", 1.346, 5.799, 12.292], ["Ti", 2.479, 3.424, 12.373], ["Si", 1.043, 2.129, 14.12], ["Ti", 4.865, 4.523, 14.129], ["Si", 3.664, 6.909, 14.163], ["Si", 6.058, 6.71, 14.648], ["Ti", 3.521, 1.616, 14.678], ["Si", 2.439, 4.095, 14.838], ["Ti", 1.133, 0.516, 16.341], ["Si", 3.685, 5.54, 16.387], ["Si", 4.817, 2.986, 16.45], ["Si", 2.381, 2.658, 16.948], ["Ti", 1.235, 5.113, 16.948], ["Si", 3.581, 0.122, 17.011], ["Si", 4.845, 1.499, 18.684], ["Ti", 3.67, 3.974, 18.705], ["Si", 2.492, 6.456, 18.724], ["Si", 4.937, 6.118, 19.23], ["Ti", 2.402, 1.107, 19.253], ["Si", 1.228, 3.589, 19.289], ["Si", 2.5, 4.986, 20.946], ["Ti", 6.214, 7.459, 20.978], ["Si", 3.667, 2.451, 21.012], ["Si", 1.226, 2.112, 21.518], ["Ti", 4.94, 4.591, 21.541], ["Si", 3.773, 7.067, 21.578], ["Si", 3.668, 0.981, 23.234], ["Ti", 2.502, 3.461, 23.267], ["Si", 1.332, 5.936, 23.288]], "upper_crystal": {"fills_the_heights_above_A": 23.552, "vectors_A": [[4.885, 0.0, 0.0], [1.3787, 7.4844, 0.0], [2.5475, 3.482, 2.2912]], "atoms_A": [["Ti", 3.774, 4.069, 26.129], ["Ti", 2.501, 3.458, 23.265], ["Si", 1.227, 3.583, 19.284], ["Si", 1.227, 2.113, 21.518], ["Si", 2.501, 4.985, 20.946], ["Si", 2.501, 1.932, 25.585]]}}, "run_times": ["r²SCAN relaxation between two leads, in our DFT code (90 atoms): 16 s on one H200.", "r²SCAN transmission in our DFT code (132 atoms): 160 s on one H200.", "PBEsol transmission in our DFT code (132 atoms): 151 s on one H200.", "LAK transmission in our DFT code (132 atoms): 253 s on one H200."]}